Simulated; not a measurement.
{"formula": "LiBaVCl6", "space_group": "P312", "property": "magnetic ordering temperature, exchange couplings and magnons", "method": {"name": "r²SCAN+U+rVV10 (U = 1 eV on V) fit to collinear orders' energies, with a classical Monte Carlo", "program": "The DFT code and UppASD 6.0.2", "known_error": "On oxides and fluorides with a U it was mostly too low, and came within a quarter of the measured ordering temperature for 7 of 9 in our first test but only 1 of 11 in a second, where it gave 0.1 to 2 times the measured one, and it was far too high for a ferromagnetic iodide."}, "notes": ["These values belong to the calculated collinear order, which may well not be the real one, and another order would have others.", "The couplings are from the energies of collinear orders, with the relaxed crystal held. 14 runs were made, in cells of up to 36 atoms. The k-meshes have 12 to 32 points.", "The model leaves out anisotropy, which can hold a collinear order against a small gain.", "The Curie–Weiss temperature is much rougher than an ordering temperature, and can have the wrong sign where couplings compete.", "A coupling's neighbours are the number of such pairs that an atom of its first site has, on average.", "With the same couplings, quantum spins S would have mean-field and Curie–Weiss temperatures (S + 1)/S times as large as these classical ones.", "With a U the couplings and magnons may still be too strong. Classical spins order too low, which can hide that in the temperature.", "The remaining notes are on the crystal's structure and ground state.", "In our tests on five chlorides and bromides, the gap in r²SCAN with a U was up to 1.5 eV too narrow.", "r²SCAN+U+rVV10 can choose the wrong magnetic order, or give one to a crystal that really has none."], "caution": "Some of these results are doubtful; see the notes after them.", "structure": {"cell": {"a": 6.465, "c": 6.533}, "sites": [["Li", "1a", 0, 0, 0], ["Ba", "1d", "1/3", "2/3", 0.5], ["V", "1e", "2/3", "1/3", 0], ["Cl", "6l", 0.3499, 0.0448, 0.7898]], "relaxed_in": "r²SCAN+U+rVV10 (U = 1 eV on V)", "starting_structure": "a calculated one from the Alexandria database"}, "values": {"curie_temperature_K": null, "mean_field_temperature_K": null, "curie_weiss_temperature_K": 0.85, "model_keeps_the_order": false, "magnon_bandwidth_meV": null, "mean_spins_with_what_they_induce_μB": {"V": 2.0}, "chief_couplings": [{"pair": "V–V", "distance_Å": 6.46, "neighbours": 6, "J_meV": 0.05}, {"pair": "V–V", "distance_Å": 6.53, "neighbours": 2, "J_meV": -0.02}, {"pair": "V–V", "distance_Å": 9.19, "neighbours": 6, "J_meV": -0.01}]}, "ground_state": {"method": "r²SCAN+U+rVV10", "program": "dft", "energy_above_hull_meV_per_atom": 53, "magnetic_order": "ferromagnetic", "kind_of_order_is_decided_in_this_method": false}, "notes_on_the_results": {"notes": ["They are fitted to E = −Σ J e·e over pairs of unit vectors, so a positive J favours parallel spins. There are 4 couplings, out to 9.2 Å, which take in those of longer bonds. Of the couplings, 1 is too small to tell from none, and taken as none. The fit misses the energies by 0.00 meV per spin, where those energies span 0.28 meV per spin. One of the orders lies 0.10 meV per spin below the calculated order.", "All of one atom's couplings add up to: V +0.22 meV.", "Cooled in UppASD, the model ends in another collinear order, 0.10 meV per spin below this order. That gain is 47.9% of the cooled state's energy. In that state the V–V pairs at 6.53 Å that are parallel in this order have a mean cosine of −1.00, and the V–V pairs at 9.19 Å that are parallel in this order have a mean cosine of −1.00.", "In a classical Monte Carlo (UppASD) the cooled state orders at 1.3 K, against 1.6 K in mean field. Since that state isn't the collinear order that was calculated, neither of its temperatures is given as a value.", "The remaining notes are on the crystal's structure and ground state.", "The magnetic order is undecided, since the lowest states are too close to rank with confidence.", "The gap depends on the order: in r²SCAN+U+rVV10 and on the same k-points, another state, with opposed spins and no net moment, has a gap that is 0.11 eV wider."]}, "run_times": {"this_property": ["r²SCAN+U+rVV10 single point, 4 runs (18 atoms, spin-polarised): from 32 s (32 k-points) to 58 s (18 k-points) on 4 vCPUs (Intel Xeon), summing to 3.1 min.", "r²SCAN+U+rVV10 single point, 10 runs (spin-polarised): from 7 s (18 atoms, 24 k-points) to 27 s (36 atoms, 12 k-points) on 16 vCPUs, summing to 2.6 min.", "UppASD, classical Heisenberg Monte Carlo temperature scan with the model's ground state (1 spin and 7 couplings per cell, supercells of some thousands of spins): 35 s on 16 vCPUs (AMD EPYC).", "Together these used 63 vCPU-minutes."]}}